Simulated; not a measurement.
{"formula": "TiNb4Sn", "space_group": "Cmmm", "property": "plasma frequency and Fermi velocity", "method": {"name": "r²SCAN", "program": "The DFT code and BoltzTraP2 26.3.1", "known_error": "In our tests on 28 metals, its plasma frequencies missed the measured ones by 13% in the median and were mostly too high, most of all in the magnets Fe and FeSn, at 1.7 and 2.6 times the measured."}, "notes": ["BoltzTraP2 interpolated the bands from 5346 irreducible k-points. The sums over the Fermi surface are at 300 K, without spin–orbit coupling, averaged over magnetic domains. The plasma frequency is Drude's, unscreened. All electrons are taken to have one mean free path λ, which isn't calculated. Correlations that make electrons heavier are left out.", "These are the figures of the magnetic order that is given, and can change much with that order.", "The remaining notes are on the crystal's structure and ground state.", "r²SCAN can give a metal moments that are too large, or that the real one lacks, and can choose the wrong order."], "caution": "The crystal's structure or ground state is in some doubt; see the notes after the results.", "values": {"plasma_frequency_eV": 3.23, "rms_fermi_velocity_1e5_m_per_s": 3.29, "resistivity_times_mean_free_path_1e-16_ohm_m2": 16.5, "lowest_plasma_frequency_eV": 2.7, "highest_plasma_frequency_eV": 4.03, "resistivity_times_mean_free_path_along_best_axis_1e-16_ohm_m2": 11.1, "resistivity_times_mean_free_path_along_worst_axis_1e-16_ohm_m2": 21.9}, "structure": {"cell": {"a": 3.492, "b": 13.785, "c": 4.579}, "sites": [["Ti", "2a", 0, 0, 0], ["Nb", "4i", 0, 0.3347, 0], ["Nb", "4j", 0, 0.1685, 0.5], ["Sn", "2c", 0.5, 0, 0.5]], "relaxed_in": "r²SCAN", "starting_structure": "a calculated one from the Alexandria database"}, "ground_state": {"method": "r²SCAN", "program": "dft", "energy_above_hull_meV_per_atom": 49, "magnetic_order": "antiferromagnetic", "kind_of_order_is_decided_in_this_method": false}, "notes_on_the_results": {"notes": ["The plasma frequency is 4.03 eV along a, 2.77 along b and 2.70 along c, with a root mean square of 3.23. On their own k-mesh, these sums have 0.68 states per eV and atom at the Fermi level.", "The resistivity times λ is 11.1 × 10⁻¹⁶ Ω m² along a, 21.7 along b and 21.9 along c, with a harmonic mean of 16.5.", "The remaining notes are on the crystal's structure and ground state.", "The magnetic order is undecided, since the lowest states are too close to rank with confidence."]}, "run_times": {"this_property": ["r²SCAN single point with band energies, 20 runs (12 atoms, 480 k-points, spin-polarised): from 25 s (bands at 100 k-points) to 67 s (bands at 594 k-points) on 16 vCPUs, summing to 18 min.", "BoltzTraP2, band interpolation and Boltzmann transport, 4 runs (12 atoms, 24 bands): from 4 s (100 irreducible k-points) to 17 s (1,883 irreducible k-points) on 4 vCPUs (Intel Xeon), summing to 31 s.", "BoltzTraP2, band interpolation and Boltzmann transport (12 atoms, 24 bands, 5,346 irreducible k-points): 2.0 min on 32 vCPUs (AMD EPYC).", "Together these used 5.9 vCPU-hours."]}}